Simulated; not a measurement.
{"formula": "GaSbTe3", "space_group": "P2_1/m", "property": "relaxed structure and formation energy", "method": {"name": "r²SCAN+rVV10", "program": "dft", "known_error": "On layered crystals in our tests, it missed measured formation enthalpies by 0.08 eV per atom and volumes by 1.9% on average. Its competing phases and elements may have used any of our builds. Put on one zero, their energies agreed within 0.13 meV per atom in nine of ten, but about one magnetic run in fifty ended in another state."}, "notes": ["A learned potential took the relaxation's first steps, and DFT finished it. No distortion of lower symmetry was looked for, except any that an order of spins or orbitals brings, so the crystal may be unstable against one.", "The values with spin–orbit coupling rest on a further run, with no atom moved. All the others leave it out.", "The hull is built from a list of measured and predicted phases of these elements, in the same method. Most of those were relaxed by a learned potential and then loosely by DFT, which in a few left the potential's cell as it was.", "A label such as Te1 counts that element's sites, in the structure's order.", "Our list of phases has no other structure of this formula, so none was compared.", "Without spin–orbit coupling, a narrow gap in r²SCAN+rVV10 of a compound of Sb, Te, Hg or Tl can be too wide as well as too narrow."], "caution": "Some of these results are doubtful; see the notes after them.", "structure": {"cell": {"a": 6.896, "b": 4.231, "c": 11.515, "beta": 98.62}, "sites": [["Ga", "2e", 0.0194, 0.25, 0.2578], ["Sb", "2e", 0.4421, 0.25, 0.8255], ["Te", "2e", 0.1213, 0.25, 0.6342], ["Te", "2e", 0.3933, 0.25, 0.3248], ["Te", "2e", 0.7932, 0.25, 0.0538]], "relaxed_in": "r²SCAN+rVV10", "before_relaxation": {"source": "a calculated one from the Alexandria database", "space_group": "P2_1/m", "cell": {"a": 6.929, "b": 4.294, "c": 12.346, "beta": 100.01}, "sites": [["Ga", "2e", 0.0138, 0.25, 0.2572], ["Sb", "2e", 0.4477, 0.25, 0.8274], ["Te", "2e", 0.1263, 0.25, 0.6418], ["Te", "2e", 0.3937, 0.25, 0.315], ["Te", "2e", 0.7839, 0.25, 0.0621]]}}, "values": {"formation_energy_eV_per_atom": -0.21, "energy_above_hull_meV_per_atom": 45, "cohesive_energy_eV_per_atom": 2.88, "band_gap_eV": 0.22, "gap_is_direct": false, "least_direct_gap_eV": 0.46, "density_g_per_cm3": 5.74, "volume_Å3_per_atom": 33.22, "magnetic_order": "none", "formation_energy_with_spin_orbit_eV_per_atom": -0.201, "band_gap_with_spin_orbit_eV": 0.18, "least_direct_gap_with_spin_orbit_eV": 0.38, "dimensions_of_bonding": 2, "is_polar": false, "nearest_neighbours_Å": {"Ga–Te": 2.58, "Sb–Te": 2.88}, "neighbours": {"Ga": "4 Te (1 at 2.58, 1 at 2.62 and 2 at 2.71 Å) [GaTe₄ tetrahedron, angles 102 to 135°]", "Sb": "6 Te at 2.88 to 3.30 Å [SbTe₆ octahedron, uneven bonds, angles 83 to 99°]", "Te1": "2 Ga at 2.71 Å and 1 Sb at 2.88 Å", "Te2": "1 Ga at 2.58 Å and 2 Sb at 3.06 Å", "Te3": "1 Ga at 2.62 Å and 3 Sb (2 at 3.12 and 1 at 3.30 Å)"}, "shortest_distances_of_other_pairs_Å": {"Ga–Sb": 3.82}, "lowest_mixture_of_other_formulas": [{"formula": "Ga2Te3", "space_group": "Cc", "share_of_atoms": 0.5, "formation_energy_eV_per_atom": -0.382, "structure_is_from": "the Materials Project"}, {"formula": "Sb2Te3", "space_group": "R-3m", "share_of_atoms": 0.5, "formation_energy_eV_per_atom": -0.128, "structure_is_from": "the Materials Project"}], "energy_above_that_mixture_meV_per_atom": 45}, "notes_on_the_results": {"notes": ["With a gap as narrow as this crystal's, r²SCAN+rVV10 can put the wrong valley lowest, as it does in Ge.", "Through its 4 Te, Ga shares edges with 2 Sb, and corners with 2 Ga (Ga–Te–Ga 103°) and 3 Sb. Through its 6 Te, Sb shares edges with 2 Ga and 4 Sb, and corners with 3 Ga.", "The strongest bonds, judged by their lengths, form layers, and the shortest contact between those is Te–Te at 3.91 Å.", "The formation energy is relative to α-Ga, rhombohedral Sb and trigonal Te.", "No moments survive from a start with parallel spins.", "The band gap is indirect, from a point near k = (0, 0.19, 0) to Γ. At their nearest, the two edges' k-points lie 0.28 Å⁻¹ apart. The least direct gap lies at a point near k = (0.29, 0, 0.29). Here k is in the reciprocal axes of the conventional cell.", "Spin–orbit coupling changes the gap by at most a third, and on average narrows the direct gaps by under a third of the least one, so the bands are taken not to be inverted by it."]}, "run_times": {"relaxation_and_ground_state": ["The learned potential PET-MAD, first guess at the structure, which DFT may not use (10 atoms): 12 s on 4 vCPUs (Intel Xeon).", "r²SCAN+rVV10 single point, 4 runs (10 atoms): from 9 s (36 k-points, light settings) to 15 s (36 k-points, spin-polarised, light settings) on 4 vCPUs (AMD EPYC), summing to 47 s.", "r²SCAN+rVV10 relaxation, 2 runs (10 atoms): 14 s (60 k-points, 9 steps) and 19 s (126 k-points, 5 steps) on 16 vCPUs (AMD EPYC).", "r²SCAN+rVV10 single point with band energies, 2 runs (10 atoms, 72 k-points): 8 s (bands at 52 k-points) and 19 s (bands at 129 k-points) on 16 vCPUs (AMD EPYC).", "r²SCAN+rVV10 single point with band energies, 4 runs (10 atoms, 72 k-points, bands at 15 k-points): 13 to 17 s each on 4 vCPUs (AMD EPYC), summing to 58 s.", "r²SCAN+rVV10+SOC single point with band energies, 2 runs (10 atoms, 36 k-points): 14 s (with a search for the band edges over many further k-points) and 16 s (bands at 16 k-points) on 16 vCPUs (AMD EPYC).", "Together these used 32 vCPU-minutes."]}}